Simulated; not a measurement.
{"formula": "CaAl2Si2O8", "space_group": "P2_1", "property": "electric field gradients and quadrupole couplings", "method": {"name": "r²SCAN", "program": "dft", "known_error": "In our tests on 74 crystals, 83 quadrupole couplings of various elements lay typically 10% from the measured ones, and within 25% four times in five, though small ones can be far off."}, "notes": ["The gradients are for atoms at rest. Vzz is the tensor's principal value of largest size. A coupling is the size of eQVzz/h, for the isotope's tabulated quadrupole moment Q (Stone, IAEA, INDC(NDS)-0833, 2021). A site's number counts its element's sites in the structure's order.", "The remaining notes are on the crystal's structure and ground state.", "The gap in r²SCAN is typically 20 to 30% too narrow, by our tests."], "caution": "Some of these results are doubtful; see the notes after them.", "values": {"sites": {"Ca": {"Vzz_1e21_V_per_m2": 4.74, "asymmetry": 0.39, "isotope": "43Ca", "quadrupole_coupling_size_MHz": 4.67, "highest_NQR_line_MHz": 0.986}, "Al1": {"Vzz_1e21_V_per_m2": -1.62, "asymmetry": 0.66, "Vzz_axis": "at 32° to its shortest bond (to O)", "isotope": "27Al", "quadrupole_coupling_size_MHz": 5.74, "highest_NQR_line_MHz": 1.61}, "Al2": {"Vzz_1e21_V_per_m2": -0.94, "asymmetry": 0.83, "Vzz_axis": "at 16° to its shortest bond (to O)", "isotope": "27Al", "quadrupole_coupling_size_MHz": 3.34, "highest_NQR_line_MHz": 0.908}, "Si1": {"Vzz_1e21_V_per_m2": -1.23, "asymmetry": 0.38}, "Si2": {"Vzz_1e21_V_per_m2": -1.16, "asymmetry": 0.94}, "O1": {"Vzz_1e21_V_per_m2": 6.18, "asymmetry": 0.63, "isotope": "17O", "quadrupole_coupling_size_MHz": 3.82, "highest_NQR_line_MHz": 1.08}, "O2": {"Vzz_1e21_V_per_m2": 5.32, "asymmetry": 0.7, "isotope": "17O", "quadrupole_coupling_size_MHz": 3.29, "highest_NQR_line_MHz": 0.917}, "O3": {"Vzz_1e21_V_per_m2": 5.5, "asymmetry": 0.69, "isotope": "17O", "quadrupole_coupling_size_MHz": 3.41, "highest_NQR_line_MHz": 0.949}, "O4": {"Vzz_1e21_V_per_m2": 4.96, "asymmetry": 0.79, "isotope": "17O", "quadrupole_coupling_size_MHz": 3.07, "highest_NQR_line_MHz": 0.84}, "O5": {"Vzz_1e21_V_per_m2": 5.19, "asymmetry": 0.74, "isotope": "17O", "quadrupole_coupling_size_MHz": 3.21, "highest_NQR_line_MHz": 0.887}, "O6": {"Vzz_1e21_V_per_m2": 5.77, "asymmetry": 0.63, "isotope": "17O", "quadrupole_coupling_size_MHz": 3.57, "highest_NQR_line_MHz": 1.0}, "O7": {"Vzz_1e21_V_per_m2": 5.73, "asymmetry": 0.7, "isotope": "17O", "quadrupole_coupling_size_MHz": 3.55, "highest_NQR_line_MHz": 0.985}, "O8": {"Vzz_1e21_V_per_m2": 6.11, "asymmetry": 0.2, "isotope": "17O", "quadrupole_coupling_size_MHz": 3.78, "highest_NQR_line_MHz": 1.13}}}, "structure": {"cell": {"a": 4.85, "b": 8.586, "c": 8.233, "beta": 90.25}, "sites": [["Ca", "2a", 0.1368, 0, 0.2501], ["Al", "2a", 0.1006, 0.6681, 0.4356], ["Al", "2a", 0.3988, 0.3711, 0.0708], ["Si", "2a", 0.0949, 0.6824, 0.0486], ["Si", "2a", 0.3894, 0.3587, 0.4494], ["O", "2a", 0.0023, 0.1725, 0.7655], ["O", "2a", 0.1728, 0.2106, 0.0681], ["O", "2a", 0.1895, 0.2054, 0.442], ["O", "2a", 0.2186, 0.5003, 0.5379], ["O", "2a", 0.2318, 0.5263, 0.9701], ["O", "2a", 0.3046, 0.8309, 0.0418], ["O", "2a", 0.339, 0.8228, 0.4405], ["O", "2a", 0.4758, 0.411, 0.2704]], "relaxed_in": "r²SCAN", "starting_structure": "a calculated one from the Open Quantum Materials Database"}, "ground_state": {"method": "r²SCAN", "program": "dft", "energy_above_hull_meV_per_atom": 4, "magnetic_order": "none"}, "notes_on_the_results": {"notes": ["By Löwdin's projections, Al1's p orbital along the axis of Vzz holds 0.41 electrons, and the two across it 0.37 each on average; Al2's p orbital along the axis of Vzz holds 0.38 electrons, and the two across it 0.38 each on average. These counts move charge from anions to cations, so they compare only between sites with like neighbours, and to about 0.03 electron. In our tests an imbalance of under 0.2 electron followed the gradient poorly.", "Where the asymmetry is near 1, Vzz's sign and axis say little."]}, "run_times": {"this_property": ["r²SCAN single point with electric field gradients (26 atoms, 128 k-points): 13 s on 16 vCPUs (AMD EPYC).", "r²SCAN single point (26 atoms, 128 k-points): 22 s on 16 vCPUs (AMD EPYC).", "Together these used 9.3 vCPU-minutes."]}}